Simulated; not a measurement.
{"formula": "Zr6GaBi2", "space_group": "P-62m", "property": "relaxed structure and formation energy", "method": {"name": "r²SCAN", "program": "dft", "known_error": "On compounds other than oxides and halides in our tests, it missed measured formation enthalpies by 0.06 eV per atom and volumes by 1.6% on average. Its competing phases and elements may have used any of our builds. Put on one zero, their energies agreed within 0.13 meV per atom in nine of ten, but about one magnetic run in fifty ended in another state."}, "notes": ["A learned potential took the relaxation's first steps, and DFT finished it. No distortion of lower symmetry was looked for, except any that an order of spins or orbitals brings, so the crystal may be unstable against one.", "The values with spin–orbit coupling rest on a further run, with no atom moved. All the others leave it out. In our tests on four compounds of Pb, formation energies lay 0.12 eV per atom below measured enthalpies on average without the coupling, and 0.03 below with it.", "The hull is built from a list of measured and predicted phases of these elements, in the same method. Most of those were relaxed by a learned potential and then loosely by DFT, which in a few left the potential's cell as it was.", "In our tests the cohesive energies of 22 transition metals missed by 0.4 eV per atom on average, and a compound carries its elements' errors in proportion.", "Without spin–orbit coupling, which lowers free atoms of Tl, Pb, Bi and Po, the cohesive energy is too high.", "The states at the Fermi level are averaged over about 0.1 eV.", "A label such as Zr1 counts that element's sites, in the structure's order.", "The formation energy is relative to ω-Zr (lower in r²SCAN than its usual form), α-Ga and rhombohedral Bi.", "Our list of phases has no other structure of this formula, so none was compared."], "structure": {"cell": {"a": 7.709, "c": 3.996}, "sites": [["Zr", "3f", 0.3941, 0, 0], ["Zr", "3g", 0.7613, 0, 0.5], ["Ga", "1a", 0, 0, 0], ["Bi", "2d", "1/3", "2/3", 0.5]], "relaxed_in": "r²SCAN", "before_relaxation": {"source": "a calculated one from the Open Quantum Materials Database", "space_group": "P-62m", "cell": {"a": 7.751, "c": 3.979}, "sites": [["Zr", "3f", 0.393, 0, 0], ["Zr", "3g", 0.7601, 0, 0.5], ["Ga", "1a", 0, 0, 0], ["Bi", "2d", "1/3", "2/3", 0.5]]}}, "values": {"formation_energy_eV_per_atom": -0.53, "energy_above_hull_meV_per_atom": 0, "cohesive_energy_eV_per_atom": 5.15, "band_gap_eV": 0.0, "states_at_fermi_level_per_eV_per_atom": 0.33, "unenhanced_sommerfeld_coefficient_mJ_per_K2_per_mol_of_atoms": 0.78, "density_g_per_cm3": 8.36, "volume_Å3_per_atom": 22.85, "magnetic_order": "none", "formation_energy_with_spin_orbit_eV_per_atom": -0.51, "band_gap_with_spin_orbit_eV": 0.0, "states_at_fermi_level_with_spin_orbit_per_eV_per_atom": 0.33, "dimensions_of_bonding": 3, "is_polar": false, "nearest_neighbours_Å": {"Zr–Ga": 2.72, "Zr–Bi": 3.0}, "neighbours": {"Zr1": "1 Ga at 3.04 Å, 4 Bi at 3.10 Å and 6 Zr (4 at 3.32 and 2 at 3.47 Å)", "Zr2": "2 Ga at 2.72 Å (95° apart), 2 Bi at 3.00 Å and 8 Zr (2 at 3.19, 4 at 3.32 and 2 at 3.47 Å)", "Ga": "9 Zr (6 at 2.72 and 3 at 3.04 Å) [tricapped trigonal prism]", "Bi": "9 Zr (3 at 3.00 and 6 at 3.10 Å)"}, "shortest_distances_of_other_pairs_Å": {"Ga–Ga": 4.0, "Bi–Bi": 4.0}, "lowest_mixture_of_other_formulas": [{"formula": "Zr5Ga2Bi", "space_group": "I4/mcm", "share_of_atoms": 0.444, "formation_energy_eV_per_atom": -0.559, "structure_is_from": "Alexandria"}, {"formula": "Zr2Bi", "space_group": "I4/mmm", "share_of_atoms": 0.333, "formation_energy_eV_per_atom": -0.416, "structure_is_by_analogy": true}, {"formula": "Zr3Bi", "space_group": "I-4", "share_of_atoms": 0.222, "formation_energy_eV_per_atom": -0.324, "structure_is_from": "the Materials Project"}], "energy_above_that_mixture_meV_per_atom": -72}, "notes_on_the_results": {"notes": ["The relaxed crystal is itself among the listed phases, one from OQMD.", "No lower state came from starting with parallel spins."]}, "run_times": {"relaxation_and_ground_state": ["The learned potential PET-MAD, first guess at the structure, which DFT may not use (9 atoms): 15 s on 4 vCPUs (AMD EPYC).", "r²SCAN single point, 5 runs (9 atoms): from 10 s (225 k-points, light settings) to 21 s (637 k-points) on 4 vCPUs, summing to 84 s.", "r²SCAN relaxation (9 atoms, 250 k-points, 6 steps): 28 s on 4 vCPUs (AMD EPYC).", "r²SCAN single point with band energies (9 atoms, 250 k-points, bands at 128 k-points): 12 s on 16 vCPUs (AMD EPYC).", "r²SCAN single point with density of states (9 atoms, 128 k-points, 1,024-point k-mesh for the density of states): 22 s on 4 vCPUs (AMD EPYC).", "r²SCAN+SOC single point with density of states (9 atoms, 128 k-points, 1,024-point k-mesh for the density of states): 25 s on 16 vCPUs (AMD EPYC).", "Together these used 20 vCPU-minutes."]}}